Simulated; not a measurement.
{"material": "P4/nmm ZrS(001) on P6₃/mcm Ti₅Si₃(10-10)", "family": "joints between two conductors", "design": {"substrate": "Ti5Si3", "film": "ZrS", "fit": 1}, "method": "One abrupt interface between two stoichiometric slabs in vacuum, at 0 K, with the film strained to the substrate. Indices are on the axes of each space group's standard setting. Each crystal was relaxed beforehand in r²SCAN+rVV10 in VASP. The learned potential PET-MAD ranked its faces and endings, and with D3 chose the arrangement, and but for magnetic metals and some other magnets set the film's thinning and inner displacements and each slab's far face, which DFT holds as they are. r²SCAN+rVV10 in our DFT code (PAW, 480 eV, dipole correction) relaxed up to 6 Å on each side of the interface, and the same atoms of each slab alone, for up to three pairs of endings. The values are those of the pair with the highest work of separation less the cost of its two cuts, which is the potential's less what the bare slabs gain in DFT.", "check_against_measurements": {"summary": "The works were compared with published values for 30 pairs. The 6 pairs of solid elements, whose values rest on estimated surface energies, were 0.27 J/m² off (root mean square), but the 24 of a metal on a carbide, nitride or boride, mostly measured as liquid drops and then raised by 28% (the median by which the solid metals' calculated surface energies exceed their liquids' measured surface tensions), were 1.3 J/m² too high on average, and their differences hardly beat predicting none (1.15 against 1.26 J/m²). The work functions of 41 faces, nearly all of elements, were 0.31 eV off, and 0.11 eV too low on average. Works between other compounds, and the distance, are unchecked. About a fifth of the library was added after this comparison: most of its magnets, ordered alloys and semimetals, every crystal of over 24 atoms, and those with Pr, Nd or a noble gas.", "properties": {"work of separation": {"bar": "missed, with an error in a change of 1.18 J/m², against a bar of 0.45 and 1.44 for predicting no change", "least_change_taken_as_resolved": "1.45 J/m²"}, "contact potential": {"bar": "missed, with an error in a change of 0.41 eV, against a bar of 0.30 and 0.82 for predicting no change", "least_change_taken_as_resolved": "0.45 eV"}}}, "warnings": ["Nothing tests how far the two crystals would react in time, or whether this interface could be grown. Other faces, endings or oxygen contents can give very different values."], "substrate": {"formula": "Ti5Si3", "space_group": "P6_3/mcm", "lattice_lengths_A": [7.44, 7.44, 5.104], "face": "(10-10)", "cells_in_the_ending": 1, "outer_planes_before_relaxing": "Ti₂, Ti₂ at 0.5 Å, Si₂ at 0.9 Å, Si₂ at 2.3 Å", "on_the_relaxed_bare_face": "each element's outermost atom lies at a depth of 0.0 Å for Ti and 0.6 Å for Si", "bare_work_function_eV": 3.64}, "film": {"formula": "ZrS", "space_group": "P4/nmm", "lattice_lengths_A": [3.592, 3.592, 5.526], "face": "(001)", "cells_in_the_ending": 1, "outer_planes_before_relaxing": "S, Zr at 0.6 Å, Zr at 2.7 Å", "on_the_relaxed_bare_face": "each element's outermost atom lies at a depth of 0.0 Å for S and 0.7 Å for Zr", "note": "The lattice lengths are the unstrained crystal's, and the bare levels the strained film's.", "bare_work_function_eV": 3.34}, "fit": "6 cells of ZrS(001) on 2 of Ti₅Si₃(10-10), with [110] along [0001], in 75.9 Å² and 136 atoms; the film is strained by +0.5% and −2.4% in the plane and +1.5% along its normal", "values": {"work_of_separation_J_per_m2": 2.55, "shortest_distance_across_A": 2.47, "contact_potential_eV": -0.3}, "standard_errors": {}, "definitions": {"work_of_separation_J_per_m2": "The energy to part the interface into two relaxed slabs, with the film still strained.", "shortest_distance_across_A": "The shortest distance between an atom of the substrate and one of the film.", "contact_potential_eV": "The film's work function less the substrate's, on the bare faces that join."}, "search": ["the learned potential PET-MAD, with D3's dispersion, relaxed 30 placings of 3 pairs of endings, and has a work of separation of 2.50 J/m² for this one", "Ti₅Si₃ ends, before relaxing and in one cell of its face, in Ti₂, Ti₂ at 0.5 Å, Si₂ at 0.9 Å, Si₂ at 2.3 Å", "ZrS ends, before relaxing and in one cell of its face, in S, Zr at 0.6 Å, Zr at 2.7 Å"], "other_endings": ["in the same DFT with Ti₅Si₃ ending in Ti₂Si₂, Ti₂ at 1.6 Å, Ti₂ at 2.1 Å, Si₂ at 2.5 Å, which ranks 1.09 J/m² behind: contact potential −0.63 eV and work of separation 1.46 J/m², with a bare work function of 3.97 eV for Ti₅Si₃ and S–Ti nearest across (its joined cell's furthest atom, of S, moved 0.33 Å)", "in the same DFT with Ti₅Si₃ ending in Si₂, Ti₂ at 0.4 Å, Ti₂ at 0.9 Å, Ti₂Si₂ at 2.5 Å, which ranks 1.13 J/m² behind: contact potential −1.32 eV and work of separation 1.40 J/m², with a bare work function of 4.66 eV for Ti₅Si₃ and S–Si nearest across (its joined cell's furthest atom, of Ti, moved 0.25 Å)"], "bonding": "shortest distance across 2.47 Å (S–Ti, the film's atom first); contacts within 1.17 times their covalent radii and 0.7 Å of both atoms' shortest: S–Ti 15.8 per nm² at 2.47–2.49 Å, Zr–Ti 10.5 per nm² at 3.04–3.17 Å", "structure": {"cell_A": [[5.104, 0.0, 0.0], [0.0, 14.88, 0.0], [0.0, 0.0, 40.96]], "symbols": "Ti Ti Si Si Ti Ti Ti Ti Si Si Si Si Ti Ti Ti Ti Ti Ti Si Si Ti Ti Ti Ti Si Si Si Si Ti Ti Ti Ti Ti Ti Si Si Ti Ti Ti Ti Si Si Si Si Ti Ti Ti Ti Ti Ti Si Si Ti Ti Ti Ti Si Si Si Si Ti Ti Ti Ti S Zr Zr S S Zr Zr S S Zr Zr S S Zr Zr S S Zr Zr S S Zr Zr S S Zr Zr S S Zr Zr S S Zr Zr S S Zr Zr S S Zr Zr S S Zr Zr S S Zr Zr S S Zr Zr S S Zr Zr S S Zr Zr S S Zr Zr S S Zr Zr S", "substrate_atoms": 64, "positions_from_the_learned_potential_A": [[3.82, 1.92, 6.71], [1.28, 5.53, 6.71], [3.84, 4.53, 6.61], [1.26, 2.92, 6.61], [3.83, 6.5, 8.19], [1.27, 0.94, 8.19], [5.1, 3.72, 8.76], [2.55, 3.72, 8.75], [1.28, 5.99, 9.14], [3.83, 1.45, 9.14], [3.83, 5.18, 10.52], [1.28, 2.25, 10.51], [5.1, 7.44, 10.91], [2.55, 7.44, 10.91], [1.28, 4.65, 11.42], [3.83, 2.79, 11.42], [3.83, 5.58, 13.03], [1.28, 1.86, 13.03], [3.82, 0.8, 13.03], [1.27, 6.64, 13.03], [3.84, 2.81, 14.58], [1.28, 4.63, 14.58], [0.0, 14.87, 15.15], [2.55, 0.0, 15.18], [1.28, 2.27, 15.53], [3.82, 5.17, 15.52], [3.91, 1.49, 16.87], [1.37, 5.95, 16.87], [0.05, 3.78, 17.31], [2.61, 3.66, 17.31], [1.32, 0.98, 17.75], [3.88, 6.46, 17.75], [3.82, 9.36, 6.71], [1.28, 12.97, 6.71], [3.84, 11.97, 6.61], [1.26, 10.36, 6.61], [3.83, 13.94, 8.19], [1.27, 8.38, 8.19], [5.1, 11.16, 8.76], [2.55, 11.16, 8.75], [1.28, 13.43, 9.14], [3.83, 8.89, 9.14], [3.83, 12.62, 10.52], [1.28, 9.69, 10.51], [5.1, 0.0, 10.91], [2.55, 0.0, 10.91], [1.28, 12.09, 11.42], [3.83, 10.23, 11.42], [3.82, 13.02, 13.03], [1.27, 9.31, 13.03], [3.83, 8.25, 13.03], [1.28, 14.08, 13.03], [3.8, 10.25, 14.6], [1.25, 12.07, 14.6], [0.0, 7.44, 15.18], [2.55, 7.45, 15.15], [1.25, 9.71, 15.54], [3.8, 12.61, 15.54], [3.76, 8.93, 16.88], [1.21, 13.39, 16.88], [5.02, 11.13, 17.34], [2.47, 11.19, 17.34], [1.26, 8.39, 17.74], [3.81, 13.93, 17.75], [2.62, 14.87, 34.35], [2.62, 12.4, 33.61], [2.63, 14.88, 31.68], [2.63, 12.39, 30.93], [2.63, 0.0, 28.59], [2.63, 12.4, 27.92], [2.63, 0.0, 25.88], [2.63, 12.4, 25.21], [2.62, 14.88, 22.97], [2.74, 12.39, 22.21], [2.6, 0.0, 20.3], [2.93, 12.4, 19.49], [2.62, 4.95, 34.35], [2.62, 2.48, 33.61], [2.63, 4.96, 31.68], [2.63, 2.48, 30.93], [2.63, 4.96, 28.59], [2.63, 2.48, 27.92], [2.63, 4.96, 25.88], [2.63, 2.48, 25.21], [2.55, 4.95, 22.92], [2.52, 2.48, 22.23], [2.37, 4.95, 20.21], [2.35, 2.46, 19.5], [0.07, 2.47, 34.35], [0.07, 14.88, 33.61], [0.07, 2.48, 31.68], [0.07, 14.87, 30.93], [0.07, 2.48, 28.59], [0.07, 0.0, 27.92], [0.07, 2.48, 25.88], [0.07, 0.0, 25.21], [5.1, 2.49, 22.91], [0.07, 14.88, 22.28], [4.91, 2.49, 20.21], [0.04, 0.01, 19.61], [2.62, 9.91, 34.35], [2.62, 7.44, 33.61], [2.63, 9.92, 31.68], [2.63, 7.44, 30.93], [2.63, 9.92, 28.59], [2.63, 7.44, 27.92], [2.63, 9.92, 25.88], [2.63, 7.44, 25.21], [2.7, 9.93, 22.89], [2.62, 7.44, 22.28], [2.92, 9.91, 20.18], [2.59, 7.43, 19.61], [0.07, 7.43, 34.35], [0.07, 4.96, 33.61], [0.07, 7.44, 31.68], [0.07, 4.96, 30.93], [0.07, 7.44, 28.59], [0.07, 4.96, 27.92], [0.07, 7.44, 25.88], [0.07, 4.96, 25.21], [0.07, 7.44, 22.97], [5.07, 4.96, 22.23], [0.05, 7.44, 20.3], [4.91, 4.98, 19.5], [0.07, 12.39, 34.35], [0.07, 9.92, 33.61], [0.07, 12.4, 31.68], [0.07, 9.91, 30.93], [0.07, 12.4, 28.59], [0.07, 9.92, 27.92], [0.07, 12.4, 25.88], [0.07, 9.92, 25.21], [0.15, 12.39, 22.89], [0.19, 9.93, 22.2], [0.37, 12.4, 20.18], [0.37, 9.91, 19.49]], "relaxed_positions_A": [[3.82, 1.92, 6.71], [1.28, 5.53, 6.71], [3.84, 4.53, 6.61], [1.26, 2.92, 6.61], [3.83, 6.5, 8.19], [1.27, 0.94, 8.19], [5.1, 3.72, 8.76], [2.55, 3.72, 8.75], [1.28, 5.99, 9.14], [3.83, 1.45, 9.14], [3.83, 5.18, 10.52], [1.28, 2.25, 10.51], [5.1, 7.44, 10.91], [2.55, 7.44, 10.91], [1.28, 4.65, 11.42], [3.83, 2.79, 11.42], [3.83, 5.57, 13.04], [1.28, 1.87, 13.04], [3.83, 0.8, 13.04], [1.28, 6.64, 13.04], [3.83, 2.8, 14.61], [1.27, 4.64, 14.61], [0.01, 14.88, 15.2], [2.56, 0.0, 15.21], [1.27, 2.29, 15.56], [3.82, 5.15, 15.56], [3.91, 1.5, 16.92], [1.36, 5.94, 16.92], [0.05, 3.79, 17.38], [2.6, 3.65, 17.39], [1.31, 0.99, 17.79], [3.87, 6.45, 17.79], [3.82, 9.36, 6.71], [1.28, 12.97, 6.71], [3.84, 11.97, 6.61], [1.26, 10.36, 6.61], [3.83, 13.94, 8.19], [1.27, 8.38, 8.19], [5.1, 11.16, 8.76], [2.55, 11.16, 8.75], [1.28, 13.43, 9.14], [3.83, 8.89, 9.14], [3.83, 12.62, 10.52], [1.28, 9.69, 10.51], [5.1, 0.0, 10.91], [2.55, 0.0, 10.91], [1.28, 12.09, 11.42], [3.83, 10.23, 11.42], [3.83, 13.01, 13.05], [1.28, 9.31, 13.05], [3.83, 8.24, 13.04], [1.28, 14.08, 13.04], [3.83, 10.24, 14.61], [1.28, 12.08, 14.61], [0.0, 7.44, 15.21], [2.56, 7.44, 15.2], [1.28, 9.73, 15.56], [3.84, 12.59, 15.56], [3.77, 8.94, 16.93], [1.22, 13.38, 16.93], [5.06, 11.1, 17.4], [2.51, 11.22, 17.4], [1.27, 8.42, 17.79], [3.82, 13.9, 17.79], [2.59, 14.87, 34.35], [2.59, 12.39, 33.6], [2.59, 14.87, 31.67], [2.59, 12.39, 30.92], [2.59, -0.0, 28.58], [2.59, 12.4, 27.91], [2.59, 0.0, 25.87], [2.59, 12.4, 25.2], [2.59, 14.88, 23.03], [2.72, 12.4, 22.31], [2.58, 0.01, 20.38], [2.9, 12.42, 19.54], [2.59, 4.95, 34.35], [2.59, 2.47, 33.6], [2.59, 4.95, 31.67], [2.59, 2.47, 30.92], [2.59, 4.96, 28.58], [2.59, 2.48, 27.91], [2.59, 4.96, 25.87], [2.59, 2.48, 25.2], [2.49, 4.95, 22.96], [2.47, 2.48, 22.32], [2.28, 4.96, 20.25], [2.28, 2.46, 19.55], [0.03, 2.47, 34.35], [0.03, 14.87, 33.6], [0.04, 2.47, 31.67], [0.04, 14.87, 30.92], [0.04, 2.48, 28.58], [0.04, -0.0, 27.91], [0.04, 2.48, 25.87], [0.04, 0.0, 25.2], [5.04, 2.49, 22.96], [0.04, 14.88, 22.36], [4.83, 2.48, 20.25], [0.03, 0.0, 19.66], [2.59, 9.91, 34.35], [2.59, 7.43, 33.6], [2.59, 9.91, 31.67], [2.59, 7.43, 30.92], [2.59, 9.92, 28.58], [2.59, 7.44, 27.91], [2.59, 9.92, 25.87], [2.59, 7.44, 25.2], [2.7, 9.93, 22.95], [2.59, 7.44, 22.36], [2.9, 9.91, 20.23], [2.58, 7.44, 19.66], [0.03, 7.43, 34.35], [0.03, 4.95, 33.6], [0.04, 7.43, 31.67], [0.04, 4.95, 30.92], [0.04, 7.44, 28.58], [0.04, 4.96, 27.91], [0.04, 7.44, 25.87], [0.04, 4.96, 25.2], [0.04, 7.44, 23.03], [5.02, 4.96, 22.32], [0.03, 7.43, 20.38], [4.83, 4.98, 19.54], [0.03, 12.39, 34.35], [0.03, 9.91, 33.6], [0.04, 12.39, 31.67], [0.04, 9.91, 30.92], [0.04, 12.4, 28.58], [0.04, 9.92, 27.91], [0.04, 12.4, 25.87], [0.04, 9.92, 25.2], [0.15, 12.39, 22.95], [0.17, 9.92, 22.31], [0.35, 12.41, 20.23], [0.35, 9.9, 19.54]], "largest_force_eV_per_A": 0.035}, "run_times": ["structure search with the learned potential PET-MAD and D3 (136 atoms): 185 s on 16 vCPUs (AMD EPYC).", "r²SCAN+rVV10 relaxation of a slab in our DFT code, 7 runs (64 to 136 atoms): 54 to 530 s each on 16 vCPUs (AMD EPYC).", "r²SCAN+rVV10 single point of a slab in our DFT code, 7 runs (64 to 136 atoms): 24 to 269 s each on 16 vCPUs (AMD EPYC, Intel Xeon)."]}